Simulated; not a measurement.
{"material": "amorphous Hf₆₂Zr₂₁Al₁₇ oxide", "family": "amorphous high-κ oxides", "design": {"base": "Hf", "second": "Al", "second_percent": 17, "third": "Zr", "third_percent": 21, "fourth": null, "fourth_percent": 0, "nitrogen": 0}, "nominal_atomic_percent": {"Al": 5.83, "Hf": 21.27, "O": 65.69, "Zr": 7.2}, "method": "The learned potential PET-MAD-S 1.6 cooled 6 melts of about 99 atoms (starting temperature 4000 to 4500 K) at 88 to 280 K/ps, with its pressure corrected to DFT's, to 45% of their starting temperature, and then to 300 K in a few ps. r²SCAN+rVV10 then relaxed each glass's atoms and volume at 0 K. Springs kept the hot anions from pairing. So fast a quench leaves more disorder than a real glass has, and the composition may really crystallise or unmix. VASP then calculated the cells in r²SCAN+rVV10 at one k-point, without spin. A cell counts as relaxed if no force is over 0.15 eV/Å. A learned potential proposes how the ions follow a strain or a field, and directions in which it slides are pinned. That can leave one cell's modulus a fifth too high. The moduli are Voigt's averages, an upper bound. Neighbours are counted within 1.32 times the cation's usual distance to its three nearest anions, and their means are over the cations. The mean bond length averages each kind of bond's median. The formation energy is from the elements' crystals and molecules, whose runs had their own cutoff and k-meshes, with no correction. The electrons' responses are plain r²SCAN's. The spectrum is of independent electrons on a finer mesh, with the empty bands raised by HSE06's shift. Tauc's line is fitted where α is 30,000 to 200,000 per cm, and no gap is given where it ends well below the cells' lowest transitions. The index is at 633 nm, from ε∞ in a finite field, with that spectrum's dispersion.", "check_against_measurements": {"summary": "Against measurements on dense films and bulk glasses of oxides and oxynitrides, this method's mean error, and its root-mean-square error in a change, were: density 1% low and 5% (45 cases); Young's modulus 18% low and 21% (29 cases); index 1% high and 3% (34 cases); dielectric constant κ 3% low and 37% (76 cases); Tauc gap 13% low and 23% (31 cases, and 1 with no value). Over amorphous materials of all sorts, they were 1% high and 2% for 50 bond lengths, and 1% high and 13% for 53 coordination numbers. No formation energy or thermal conductivity was compared.", "properties": {"density": {"bar": "met", "least_change_taken_as_resolved": "12%"}, "Young's modulus": {"bar": "missed, with an error in a change of 21% (23% among films), against a bar of 11% and 64% for predicting no change", "least_change_taken_as_resolved": "26%"}, "refractive index": {"bar": "missed, with an error in a change of 4.1% among films, against a bar of 3.5% and 19% for predicting no change", "least_change_taken_as_resolved": "7%"}, "dielectric constant κ": {"bar": "missed, with an error in a change of 37% (45% among films), against a bar of 15% and 90% for predicting no change", "least_change_taken_as_resolved": "57%"}, "Tauc gap": {"bar": "missed, with an error in a change of 23%, against a bar of 9% and 39% for predicting no change", "least_change_taken_as_resolved": "26%"}, "mean bond length": {"bar": "missed, with an error in a change of 2.7% among films, against a bar of 2% and 22% for predicting no change", "least_change_taken_as_resolved": "4%"}, "mean coordination number": {"bar": "missed, with an error in a change of 13% (15% among films), against a bar of 10% and 69% for predicting no change", "least_change_taken_as_resolved": "17%"}}}, "density_g_per_cm3": {"mean": 7.985, "standard_error": 0.043, "cells": 6}, "youngs_modulus_gpa": {"mean": 158.186, "standard_error": 4.236, "cells": 6}, "refractive_index": {"mean": 2.089, "standard_error": 0.005, "cells": 4}, "static_dielectric_constant": {"mean": 20.05, "standard_error": 0.914, "cells": 4}, "tauc_gap_ev": {"mean": 5.292, "standard_error": 0.039, "cells": 4}, "mean_coordination": {"mean": 6.261, "standard_error": 0.048, "cells": 6}, "mean_bond_length_angstrom": {"mean": 2.083, "standard_error": 0.004, "cells": 6}, "formation_energy_ev_per_atom": {"mean": -3.642, "standard_error": 0.003, "cells": 6}, "reuss_lower_bound_on_youngs_modulus_gpa": 146.653, "neighbours": {"Al": {"O": {"number": 4.735, "median_distance_angstrom": 1.824}}, "Hf": {"O": {"number": 6.556, "median_distance_angstrom": 2.115}}, "O": {"Al": {"number": 0.414, "median_distance_angstrom": 1.824}, "Hf": {"number": 2.123, "median_distance_angstrom": 2.115}, "Zr": {"number": 0.73, "median_distance_angstrom": 2.135}}, "Zr": {"O": {"number": 6.605, "median_distance_angstrom": 2.135}}}, "spectrum": {"note": "Near and below the gap it includes the defect states that so fast a quench leaves.", "photon_energy_ev": [4.3, 4.8, 5.3, 5.8, 6.3, 6.8, 7.3, 7.8, 8.3], "epsilon_2": [0.0, 0.001, 0.064, 0.336, 1.113, 2.37, 3.518, 4.553, 5.041]}, "notes_on_the_results": {"remarks": ["1 of the 6 melts showed Bragg peaks at first, and ended amorphous only when cooled again, faster.", "HSE06's highest filled and lowest empty levels at Γ, which may be a defect's, lie 4.99, 5.20, 5.05, 4.74 eV apart in the cells. It puts the six levels on each side of the gap 1.14 eV further apart, on average, than r²SCAN does.", "Tauc's line is fitted to the cells' mean r²SCAN spectrum of independent electrons, raised by that much, where α is 30,000 to 200,000 cm⁻¹. α first reaches 10,000 cm⁻¹ at 5.40 eV and 100,000 cm⁻¹ at 6.20 eV.", "The cells' own indices are 2.081, 2.078, 2.098, 2.097, and those cells' mean density is 8.028 g/cm³."]}, "run_times": ["melt and quench on the learned potential PET-MAD-S 1.6 (with VASP's single points, to correct its pressure), 6 runs (97 to 99 atoms): 5,259 to 10,462 s each on 4 vCPUs (AMD EPYC).", "r²SCAN+rVV10 relaxation in VASP, 6 runs (97 to 99 atoms): 235 to 561 s each on 16 vCPUs (AMD EPYC, Intel Xeon).", "r²SCAN response to a field in VASP, 4 runs (99 atoms): 1,189 to 1,551 s each on 16 vCPUs (AMD EPYC, Intel Xeon).", "r²SCAN+rVV10 force constants in VASP, 4 runs (99 atoms): 326 to 1,292 s each on 16 vCPUs (AMD EPYC, Intel Xeon).", "r²SCAN+rVV10 elastic constants in VASP, 6 runs (97 to 99 atoms): 775 to 1,375 s each on 16 vCPUs (AMD EPYC, Intel Xeon).", "HSE06 levels in VASP, 4 runs (99 atoms): 188 to 300 s each on 16 vCPUs (AMD EPYC, Intel Xeon).", "r²SCAN optical spectrum in VASP, 4 runs (99 atoms): 513 to 1,183 s each on 16 vCPUs (AMD EPYC, Intel Xeon)."]}